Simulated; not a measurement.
{"formula": "Y2FeGa8", "space_group": "P4/mmm", "property": "plasma frequency and Fermi velocity", "method": {"name": "r²SCAN", "program": "The DFT code and BoltzTraP2 26.3.1", "known_error": "In our tests on 28 metals, its plasma frequencies missed the measured ones by 13% in the median and were mostly too high, most of all in the magnets Fe and FeSn, at 1.7 and 2.6 times the measured."}, "notes": ["BoltzTraP2 interpolated the bands from 2669 irreducible k-points. The sums over the Fermi surface are at 300 K, without spin–orbit coupling. The plasma frequency is Drude's, unscreened. All electrons are taken to have one mean free path λ, which isn't calculated. Correlations that make electrons heavier are left out.", "These are the figures of the magnetic order that is given, and can change much with that order.", "The remaining notes are on the crystal's structure and ground state.", "r²SCAN puts the magnetic metals Cr, Fe and Co too low in energy beside many of their compounds, so one that has been made can seem unstable, most of all where that element is among its competing phases.", "r²SCAN can give a metal moments that are too large, or that the real one lacks, and can choose the wrong order."], "structure": {"cell": {"a": 4.222, "c": 11.124}, "sites": [["Y", "2g", 0, 0, 0.3074], ["Fe", "1a", 0, 0, 0], ["Ga", "2e", 0, 0.5, 0.5], ["Ga", "2h", 0.5, 0.5, 0.3058], ["Ga", "4i", 0, 0.5, 0.1168]], "relaxed_in": "r²SCAN", "starting_structure": "a calculated one from the Alexandria database"}, "values": {"plasma_frequency_eV": 3.67, "rms_fermi_velocity_1e5_m_per_s": 5.45, "resistivity_times_mean_free_path_1e-16_ohm_m2": 21.5, "lowest_plasma_frequency_eV": 3.55, "highest_plasma_frequency_eV": 3.72, "resistivity_times_mean_free_path_along_best_axis_1e-16_ohm_m2": 20.7, "resistivity_times_mean_free_path_along_worst_axis_1e-16_ohm_m2": 23.1}, "ground_state": {"method": "r²SCAN", "program": "dft", "energy_above_hull_meV_per_atom": 30, "magnetic_order": "antiferromagnetic"}, "notes_on_the_results": {"notes": ["The plasma frequency is 3.72 eV in the ab plane and 3.55 along c, with a root mean square of 3.67. On their own k-mesh, these sums have 0.31 states per eV and atom at the Fermi level.", "The resistivity times λ is 20.7 × 10⁻¹⁶ Ω m² in the ab plane and 23.1 along c, with a harmonic mean of 21.5."]}, "run_times": {"this_property": ["r²SCAN single point with band energies, 16 runs (22 atoms, 243 k-points, spin-polarised): from 25 s (bands at 30 k-points) to 2.5 min (bands at 320 k-points) on 16 vCPUs (AMD EPYC), summing to 30 min.", "BoltzTraP2, band interpolation and Boltzmann transport, 6 runs (22 atoms, 16 bands): from 3 s (30 irreducible k-points) to 54 s (2,669 irreducible k-points) on 4 vCPUs (Intel Xeon), summing to 86 s.", "Together these used 8.1 vCPU-hours."]}}